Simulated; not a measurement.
{"formula": "BaMgF4", "space_group": "Cmcm", "property": "band gap under pressure", "method": {"name": "r²SCAN, from cells of slightly less and more volume with the shape and atoms relaxed, at 0 K", "program": "dft", "known_error": "In our tests of r²SCAN on nine mostly stiff crystals without moments, the gap's dE/d ln V was on average 1.0 eV from the measured one and its dE/dP 7 meV per GPa, though a soft crystal's error per GPa can be many times that."}, "notes": ["The remaining notes are on the crystal's structure and ground state.", "A real form can lie above another if it is made at high pressure or temperature. DFT can also misrank two forms, as r²SCAN puts rutile above anatase, and hcp Co above bcc.", "The gap of a halide in r²SCAN is typically 25 to 35% too narrow, by our tests."], "caution": "Some of these results are doubtful; see the notes after them.", "values": {"gap_slope_with_pressure_meV_per_GPa": null, "gap_slope_with_log_volume_eV": null, "least_direct_gap_slope_with_log_volume_eV": -6.7, "hydrostatic_bulk_modulus_GPa": 56.9}, "measured": ["Measured on MgBaF4 (orthorhombic, Cmc21): bulk modulus 60.65 GPa (293 K, adiabatic, Hill average of single-crystal constants, ultrasonic pulse).", "Measured on MgBaF4 (orthorhombic, Cmc21): bulk modulus 60.65 GPa (293 K, adiabatic, Hill average of measured single-crystal constants, ultrasonic pulse)."], "structure": {"cell": {"a": 4.154, "b": 14.268, "c": 5.75}, "sites": [["Ba", "4c", 0, 0.3562, 0.25], ["Mg", "4c", 0, 0.0914, 0.25], ["F", "4a", 0, 0, 0], ["F", "4c", 0, 0.5845, 0.25], ["F", "8f", 0, 0.1869, 0.0114]], "relaxed_in": "r²SCAN", "starting_structure": "a calculated one from the Materials Project"}, "ground_state": {"method": "r²SCAN", "program": "dft", "energy_above_hull_meV_per_atom": 12, "band_gap_eV": 8.16, "magnetic_order": "none"}, "notes_on_the_results": {"notes": ["With 2% less and more volume (steps of 0.02 in ln V), and the shape and atoms relaxed, the pressure changes by +1.21 and −1.07 GPa, which is a bulk modulus of 56.9 GPa. Each 1% of volume changes a by 0.24%, b by 0.56% and c by 0.20%.", "The r²SCAN gap changes by +134 meV when squeezed and by −155 meV when stretched. Those make no single slope, as the top of the valence bands moves to another k-point when stretched. The squeezed side alone gives a dE/d ln V of −6.71 eV and the stretched side −7.74, and neither counts as a result.", "The least direct gap changes by +134 meV when squeezed and by −134 meV when stretched, so its dE/d ln V is −6.70 eV and its dE/dP is 117.7 meV per GPa.", "The remaining notes are on the crystal's structure and ground state.", "Another structure of this formula, a measured one (COD 2104451) in space group Cmc2_1, lies 8 meV per atom below the crystal."]}, "run_times": {"this_property": ["r²SCAN relaxation in a fixed cell, 6 runs (12 atoms, 216 k-points): from 6 s (1 step) to 61 s (6 steps) on 16 vCPUs, summing to 2.3 min.", "r²SCAN single point with band energies, 3 runs (12 atoms, 48 k-points): from 8 s to 15 s (both of those: bands at 64 k-points) on 4 vCPUs, summing to 35 s.", "Together these used 39 vCPU-minutes."]}}